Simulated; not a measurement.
{"formula": "V6CrFe2", "space_group": "P-3m1", "property": "electric field gradients and quadrupole couplings", "method": {"name": "r²SCAN", "program": "dft", "known_error": "In our tests on 74 crystals, none a known magnet or with a U, 83 quadrupole couplings lay typically 10% from the measured ones, but small ones can be far off, and in four salts with nearly degenerate d orbitals Fe's Mössbauer splittings were mostly 1.6 to 3 times too large."}, "notes": ["The gradients are for atoms at rest. Vzz is the tensor's principal value of largest size. A coupling is the size of eQVzz/h, for the isotope's tabulated quadrupole moment Q (Stone, IAEA, INDC(NDS)-0833, 2021). A site's number counts its element's sites in the structure's order.", "The gradients are those of the magnetic state, whose order, uneven filling of the orbitals or slight distortion can give a site a gradient or an asymmetry that the structure's symmetry forbids. Where it makes a site's atoms differ, the largest is given. An NQR line leaves out the hyperfine field of that order, which would split it.", "The remaining notes are on the crystal's structure and ground state.", "r²SCAN puts the magnetic metals Cr, Fe and Co too low in energy beside many of their compounds, so one that has been made can seem unstable, most of all where that element is among its competing phases.", "r²SCAN can give a metal moments that are too large, or that the real one lacks, and can choose the wrong order."], "caution": "Some of these results are doubtful; see the notes after them.", "structure": {"cell": {"a": 4.1, "c": 7.78}, "sites": [["V", "2c", 0, 0, 0.336], ["V", "2d", "1/3", "2/3", 0.1115], ["V", "2d", "1/3", "2/3", 0.7707], ["Cr", "1a", 0, 0, 0], ["Fe", "2d", "1/3", "2/3", 0.4482]], "relaxed_in": "r²SCAN", "starting_structure": "a calculated one from the Alexandria database"}, "values": {"sites": {"V1": {"Vzz_1e21_V_per_m2": 0.36, "asymmetry": 0.0, "Vzz_axis": "along c (along its bonds to Cr and V)", "isotope": "51V", "quadrupole_coupling_size_MHz": 0.449, "highest_NQR_line_MHz": 0.096}, "V2": {"Vzz_1e21_V_per_m2": -0.16, "asymmetry": 0.0, "Vzz_axis": "along c (along its bonds to Fe and V)", "isotope": "51V", "quadrupole_coupling_size_MHz": 0.198, "highest_NQR_line_MHz": 0.042}, "V3": {"Vzz_1e21_V_per_m2": -1.73, "asymmetry": 0.0, "Vzz_axis": "along c (along its bonds to Fe and V)", "isotope": "51V", "quadrupole_coupling_size_MHz": 2.18, "highest_NQR_line_MHz": 0.467}, "Cr": {"Vzz_1e21_V_per_m2": -0.38, "asymmetry": 0.0, "isotope": "53Cr", "quadrupole_coupling_size_MHz": 1.37, "highest_NQR_line_MHz": 0.684}, "Fe": {"Vzz_1e21_V_per_m2": 0.12, "asymmetry": 0.0}}}, "ground_state": {"method": "r²SCAN", "program": "dft", "energy_above_hull_meV_per_atom": 54, "magnetic_order": "ferrimagnetic"}, "notes_on_the_results": {"notes": ["At V2, a coarser mesh of k-points changes the gradient by 8%.", "By Löwdin's projections, V1's d orbitals hold 4.01 electrons, and dxy + dx²−y² − (dxz + dyz)/2 − dz² is +0.03, with z along the axis of Vzz; V2's d orbitals hold 4.00 electrons, and dxy + dx²−y² − (dxz + dyz)/2 − dz² is +0.08, with z along the axis of Vzz; V3's d orbitals hold 4.08 electrons, and dxy + dx²−y² − (dxz + dyz)/2 − dz² is +0.07, with z along the axis of Vzz. These counts move charge from anions to cations, so they compare only between sites with like neighbours, and to about 0.03 electron. A positive imbalance makes Vzz more positive, but uneven p orbitals, which aren't counted, often outweigh it.", "At Cr and Fe, a coarser mesh of k-points may change the gradient by up to a quarter, or by 0.04 × 10²¹ V/m² where it is small."]}, "run_times": {"this_property": ["r²SCAN single point with electric field gradients, 2 runs (9 atoms, spin-polarised): 59 s (1,944 k-points) and 1.9 min (4,400 k-points) on 16 vCPUs (AMD EPYC).", "r²SCAN single point (9 atoms, 972 k-points, spin-polarised): 39 s on 16 vCPUs (AMD EPYC).", "Together these used 57 vCPU-minutes."]}}